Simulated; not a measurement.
{"formula": "Mg2MnAl3S8", "space_group": "R-3m", "property": "band gap", "method": {"name": "HSE06, without phonons or spin–orbit coupling", "program": "dft", "known_error": "In our tests HSE06 and r²SCAN disagreed on which magnets are half-metals, as on Co₂MnSi and Co₂FeSi, and we have no test of one spin's gap against measurement."}, "notes": ["HSE06 exaggerates a metal's splitting of the spins, and can make a half-metal of one that really has no such gap, or no moments.", "The calculation keeps the crystal's symmetry, so it could miss a gap that needs orbitals or charges to order, or atoms to pair.", "The remaining notes are on the crystal's structure and ground state.", "Without a U, r²SCAN can turn an insulating sulfide or selenide with moments into a metal, as r²SCAN did GaV₄S₈ in our tests, though most such metals had no gap in HSE06 either.", "r²SCAN can give a metal moments that are too large, or that the real one lacks, and can choose the wrong order."], "caution": "The crystal's structure or ground state is in some doubt; see the notes after the results.", "structure": {"cell": {"a": 7.204, "c": 17.741}, "sites": [["Mg", "6c", 0, 0, 0.3749], ["Mn", "3a", 0, 0, 0], ["Al", "9d", 0.5, 0, 0.5], ["S", "6c", 0, 0, 0.2385], ["S", "18h", 0.1519, 0.8481, 0.0892]], "relaxed_in": "r²SCAN", "starting_structure": "a calculated one from the Materials Project"}, "values": {"band_gap_eV": 0.0, "gap_of_one_spin_eV": 3.33}, "ground_state": {"method": "r²SCAN", "program": "dft", "energy_above_hull_meV_per_atom": 31, "band_gap_eV": 0.0, "magnetic_order": "ferromagnetic"}, "notes_on_the_results": {"notes": ["It is a half-metal in HSE06: the minority spin has a gap of 3.33 eV, with the Fermi level about 1.4 eV above the gap's lower edge.", "In r²SCAN it is a half-metal too.", "The remaining notes are on the crystal's structure and ground state.", "The Mn ions lie on a symmetry axis and, by a rough count from the net moment, may have their d level partly filled, and no run started from a Jahn–Teller distortion that alternates from ion to ion. So r²SCAN could have missed a gap that needs such a distortion, or an order of the orbitals or charges.", "The ground state's Fermi level lies about 0.4 eV below a gap of about 0.9 eV, with 1 hole between them for every 14 atoms."]}, "run_times": {"this_property": ["HSE06 single point with band energies (14 atoms, 4×4×4 k-mesh, bands at 6 k-points, spin-polarised): 3.5 min on 16 vCPUs (AMD EPYC).", "HSE06 single point with band energies (14 atoms, 4×4×4 k-mesh, bands at 6 k-points, spin-polarised): 2.0 min on 32 vCPUs (AMD EPYC).", "PBEsol+U single point, 2 runs (14 atoms, 2×2×2 k-mesh, spin-polarised): 6 to 8 s each on 4 vCPUs (AMD EPYC).", "PBEsol+U search for the lowest filling of the orbitals (14 atoms, 2×2×2 k-mesh, spin-polarised, light settings): 4 s on 4 vCPUs (AMD EPYC).", "Together these used 2.0 vCPU-hours."]}}